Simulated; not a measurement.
{"formula": "VAl3", "space_group": "I4/mmm", "property": "core-level shift in X-ray photoemission", "of": {"line": "V 2p", "reference": "vanadium, in space group 229"}, "method": {"name": "r²SCAN without spin–orbit coupling, with a core electron lifted to the Fermi level on one atom in a supercell of 36 atoms, and the valence electrons relaxed (ΔSCF). Our own script subtracts the reference crystal's result", "program": "VASP 6.6.1", "known_error": "In our tests on 43 lines of metals it missed the measured shifts by 0.3 eV on average, and Pd's and Pt's in intermetallics were about 0.6 too high."}, "notes": ["A positive shift is a higher binding energy than the reference's. The initial-state part is from the level's depth in the ground state, and the screening part is positive where the hole is screened less well than in the reference. Satellites, vibrations and surfaces are left out.", "The level's depth is from the crystal's own cell, and the screening part from two runs of the supercell with the same settings, with the hole and without. There the hole's atom is a species of its own, and the others may have softer PAW files.", "The reference was calculated at its measured structure."], "caution": "The crystal's structure or ground state is in some doubt; see the notes after the results.", "values": {"binding_energy_from_the_fermi_level_eV": 512.47, "binding_energy_shift_eV": 0.37, "initial_state_part_eV": 0.29, "screening_part_eV": 0.08, "counted_from": "the Fermi level", "reference_counted_from": "the Fermi level"}, "structure": {"cell": {"a": 3.744, "c": 8.24}, "sites": [["V", "2a", 0, 0, 0], ["Al", "2b", 0, 0, 0.5], ["Al", "4d", 0, 0.5, 0.25]], "relaxed_in": "r²SCAN", "starting_structure": "a calculated one from the Materials Project"}, "ground_state": {"method": "r²SCAN", "program": "our DFT code", "energy_above_hull_meV_per_atom": 0, "magnetic_order": "none"}, "notes_on_the_results": {"notes": ["The remaining notes are on the crystal's structure and ground state.", "The ground state's bands, in r²SCAN, touch or overlap only slightly, and that functional can close a real gap."]}, "run_times": {"this_property": ["VASP, r²SCAN ground state with its core levels, 2 runs: 14 s (1 atom, 25×25×25 k-mesh) and 45 s (4 atoms, 3,888 k-points) on 16 vCPUs (AMD EPYC).", "VASP, r²SCAN ΔSCF core-level binding energy from a ground state and a core-hole run, 2 runs: 2.9 min (27 atoms, 4×4×4 k-mesh) and 3.0 min (36 atoms, 45 k-points) on 16 vCPUs (AMD EPYC).", "Together these used 1.8 vCPU-hours.", "Its runs, timed or not, include those on its reference."]}}